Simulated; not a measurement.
{"formula": "Sr2Ag4AlSn3", "space_group": "P-4m2", "property": "optical response and colour of a metal", "method": {"name": "r²SCAN", "program": "dft", "known_error": "In our tests on 21 metals, its reflectance near 633 nm missed the measured one by 4 percentage points in the median, but by 19 to 28 in copper, TiN and AuAl₂, and in an earlier test by 38 in VN."}, "notes": ["The spectrum is that of independent particles, without local fields or spin–orbit coupling. The free electrons' damping isn't calculated, but taken as 0.1 eV. The transitions between bands are smeared by 0.1 eV, and their lifetimes, which would smooth peaks and dips, are left out.", "A reflectance is a flat surface's at normal incidence, and the colour is that of its mirror reflection in daylight. They and ε are means over polarisations. The film is free-standing and has that mean ε, and the sunlight is AM1.5G. The sphere is far smaller than the wavelength, and a value for a range is a mean over photon energy. The dip is the lowest clear local minimum from 390 to 750 nm, and its place is only rough.", "r²SCAN puts the filled d bands of Ag too high, so any transitions from them begin too low, in a true metal by some tenths of an eV.", "The lowest plasmon is taken as the first energy at which ε₁ rises through zero with an ε₂ under 2, or under 5 if that zero is sharp. The strongest peak of energy loss can lie far higher. Over 8 eV ε₁ often grazes zero, so the plasmon can be many eV wide, and another zero could have counted. Its energy hasn't been tested against measurement."], "structure": {"cell": {"a": 4.559, "c": 11.75}, "sites": [["Sr", "2g", 0, 0.5, 0.2473], ["Ag", "1a", 0, 0, 0], ["Ag", "1b", 0.5, 0.5, 0], ["Ag", "2g", 0, 0.5, 0.631], ["Al", "1c", 0.5, 0.5, 0.5], ["Sn", "1d", 0, 0, 0.5], ["Sn", "2g", 0, 0.5, 0.8635]], "relaxed_in": "r²SCAN", "starting_structure": "a calculated one from the Alexandria database"}, "values": {"unscreened_plasma_energy_of_free_electrons_eV": 5.11, "least_unscreened_plasma_energy_over_polarisations_eV": 4.53, "polarisation_of_plasmon_and_onset": "across c", "lowest_plasmon_eV": 11.6, "interband_onset_eV": null, "reflectance_percent": {"450 nm": 42, "550 nm": 50, "633 nm": 65, "650 nm": 66}, "permittivity_at_633_nm": {"ε1": -8.6, "ε2": 9.8}, "dip_in_reflectance": {"wavelength_nm": 490, "reflectance_percent": 39}, "interband_ε2": {"0.5 eV": 56, "0.75 eV": 35, "1 eV": 21, "1.25 eV": 18, "1.5 eV": 16, "2 eV": 8.9, "3 eV": 9.4, "5 eV": 5.1}, "plasmonic_quality_−ε1/ε2_at_633_nm": 0.88, "colour_CIELAB": {"L*": 77, "a*": 10, "b*": 12, "C*": 15}, "sunlight_absorbed_by_an_opaque_piece_percent": 37, "daylight_through_a_10_nm_film_percent": 46, "width_of_hyperbolic_range_eV": 0.0, "absorption_of_a_small_sphere_in_water_um2_per_um3": {"400 to 700 nm": 27, "700 to 1350 nm": 5.9}, "mean_interband_ε2_from_800_to_2500_nm": 27}, "ground_state": {"method": "r²SCAN", "program": "dft", "energy_above_hull_meV_per_atom": 42, "magnetic_order": "none"}, "notes_on_the_results": {"notes": ["The free electrons' plasma energy is 5.11 eV (5.4 across c and 4.5 along c). The plasmon is given for light polarised across c, where the crystal conducts best. With the transitions between bands, the lowest plasmon lies at 11.60 eV, where that polarisation's ε₁ rises through zero and ε₂, with the free electrons' part, is 0.90.", "Up to 8 eV, the mean ε₂ of the transitions between bands has a local peak of 9.9 at 3.6 eV. For light polarised across c, the ε₂ of the transitions between bands is already over 1 at 0.3 eV, the lowest energy that is looked at, so no onset is given. A clear window, in which it stays under 1 just above the plasmon, is looked for only where the plasmon lies under 5 eV.", "At 633 nm, depending on the polarisation, it reflects 66% across c and 63% along c, a contrast of 3 points.", "Between 0.5 and 5 eV, a small sphere of it in water absorbs with its most prominent peak at 2.32 eV, where its cross-section for each volume is 33 μm² per μm³ and ε is −0.63 + 5.6i for the polarisation that absorbs most. By 5 eV that cross-section has risen further, to 99. The sphere's plasmon needs ε₁ near −3.5 and a small ε₂.", "From 2.36 eV to 3.75 eV, ε₁ is negative for one polarisation and positive for another. But to count as hyperbolic it has to be larger in size than ε₂ in both, and no such range is 0.05 eV wide. Within that stretch it comes nearest at 3.50 eV, where ε is −1.7 + 9.7i across c and 1.7 + 10i along c."]}, "run_times": {"this_property": ["r²SCAN single point with independent-particle optics (10 atoms, 256 k-points, 128-point k-mesh for the optics, 151 bands, k·p interpolation between the k-points): 1.9 min on 4 vCPUs (AMD EPYC)."]}}